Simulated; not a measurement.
{"formula": "YAgZn3", "space_group": "Cmcm", "property": "Bader charges", "method": {"name": "r²SCAN, with Bader's analysis of the density", "program": "our DFT code", "known_error": "In our tests on over 100 crystals, our DFT code's and VASP's mean charges of an element differed by 0.01 e in the median, and by about 0.3 e at most, in perchlorates, where our DFT code's match a calculation with all the electrons."}, "notes": ["Sites are numbered by element in the order of the structure's list, and are given only where an element's atoms differ by 0.05 e or more.", "A Bader charge is not an oxidation state: in a salt it's usually smaller, and in an alloy it also counts how the atoms share the space.", "Our own script averages the atoms' charges, and gives any maximum of the density on a bond between two like atoms of a non-metal or metalloid to those atoms.", "Electrons between the atoms, as in an electride, count as an atom's unless the density has a maximum there."], "structure": {"cell": {"a": 6.321, "b": 10.3, "c": 5.718}, "sites": [["Y", "4c", 0, 0.2311, 0.25], ["Ag", "4c", 0, 0.9027, 0.25], ["Zn", "4c", 0, 0.659, 0.25], ["Zn", "8e", 0.2998, 0, 0]], "relaxed_in": "r²SCAN", "starting_structure": "a calculated one from the Alexandria database"}, "values": {"mean_charges_e": {"Y": 1.73, "Ag": -0.79, "Zn": -0.31}, "charges_of_unlike_sites_e": {"Zn1": -0.56, "Zn2": -0.19}, "mean_basin_volumes_Å3": {"Y": 17.2, "Ag": 22.7, "Zn": 17.7}}, "ground_state": {"method": "r²SCAN", "program": "our DFT code", "energy_above_hull_meV_per_atom": 62, "magnetic_order": "none"}, "run_times": {"this_property": ["Our DFT code, r²SCAN single point with Bader charges (10 atoms, 504 k-points): 66 s on 4 vCPUs (Intel Xeon)."]}}